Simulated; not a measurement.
{"formula": "La2FeGeO6", "space_group": "P-1", "property": "electric field gradients and quadrupole couplings", "method": {"name": "r²SCAN+U (U = 2.5 eV on Fe)", "program": "dft", "known_error": "In our tests on 74 crystals, none a known magnet or with a U, 83 quadrupole couplings lay typically 10% from the measured ones, but small ones can be far off, and in four salts with nearly degenerate d orbitals Fe's Mössbauer splittings were mostly 1.6 to 3 times too large."}, "notes": ["The gradients are for atoms at rest. Vzz is the tensor's principal value of largest size. A coupling is the size of eQVzz/h, for the isotope's tabulated quadrupole moment Q (Stone, IAEA, INDC(NDS)-0833, 2021). A site's number counts its element's sites in the structure's order.", "The gradients are those of the magnetic state, whose order, uneven filling of the orbitals or slight distortion can give a site a gradient or an asymmetry that the structure's symmetry forbids. Where it makes a site's atoms differ, the largest is given. An NQR line leaves out the hyperfine field of that order, which would split it.", "The remaining notes are on the crystal's structure and ground state.", "In our tests on oxides, the gap in r²SCAN with a U missed measured ones by 0.5 eV on average, and was about as often too wide as too narrow.", "r²SCAN+U can choose the wrong magnetic order, or give one to a crystal that really has none.", "With a U, an order of the d orbitals can distort a crystal far more than it really does."], "caution": "The crystal's structure or ground state is in some doubt; see the notes after the results.", "structure": {"cell": {"a": 5.465, "b": 5.482, "c": 5.528, "alpha": 61.04, "beta": 61.32, "gamma": 62.14}, "sites": [["La", "2i", 0.2471, 0.254, 0.2508], ["Fe", "1a", 0, 0, 0], ["Ge", "1h", 0.5, 0.5, 0.5], ["O", "2i", 0.1965, 0.3205, 0.7311], ["O", "2i", 0.2572, 0.8053, 0.6619], ["O", "2i", 0.3405, 0.7145, 0.1913]], "relaxed_in": "r²SCAN+U (U = 2.5 eV on Fe)", "starting_structure": "a calculated one from the Alexandria database"}, "values": {"sites": {"La": {"Vzz_1e21_V_per_m2": 9.63, "asymmetry": 0.76, "Vzz_axis": "at 81° to its shortest bond (to O)", "isotope": "139La", "quadrupole_coupling_size_MHz": 48.0, "highest_NQR_line_MHz": 9.65}, "Fe": {"Vzz_1e21_V_per_m2": 15.7, "asymmetry": 0.32}, "Ge": {"Vzz_1e21_V_per_m2": 1.51, "asymmetry": 0.37, "isotope": "73Ge", "quadrupole_coupling_size_MHz": 7.14, "highest_NQR_line_MHz": 1.18}, "O1": {"Vzz_1e21_V_per_m2": 5.78, "asymmetry": 0.2, "isotope": "17O", "quadrupole_coupling_size_MHz": 3.58, "highest_NQR_line_MHz": 1.06}, "O2": {"Vzz_1e21_V_per_m2": 6.09, "asymmetry": 0.2, "isotope": "17O", "quadrupole_coupling_size_MHz": 3.77, "highest_NQR_line_MHz": 1.12}, "O3": {"Vzz_1e21_V_per_m2": 6.13, "asymmetry": 0.24, "isotope": "17O", "quadrupole_coupling_size_MHz": 3.8, "highest_NQR_line_MHz": 1.13}}}, "ground_state": {"method": "r²SCAN+U", "program": "dft", "energy_above_hull_meV_per_atom": 8, "magnetic_order": "antiferromagnetic"}, "notes_on_the_results": {"notes": ["The remaining notes are on the crystal's structure and ground state.", "The crystal's relaxation began in space group R-3 with 10 atoms in the primitive cell, and didn't keep that symmetry.", "The lowest calculated mixture of competing phases rests on the fitted energy of Fe, with which that metal's compounds are usually off by 0.1 eV for each of its atoms, and seldom by over 0.3. Alloys and other metal-rich compounds of Fe are left out in r²SCAN+U, and one of them might lower the mixture.", "The electrons with a U may settle in several states, and this is the lowest that a search found in this cell."]}, "run_times": {"this_property": ["r²SCAN+U single point with electric field gradients (20 atoms, 196 k-points, spin-polarised): 53 s on 16 vCPUs (AMD EPYC)."]}}